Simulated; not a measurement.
{"what": "Modifying a surface, as before an etch: O replaced by 2 Br, on bare rutile SnO₂(110)", "coverage": "3 exchanges in the cell, which is 2.3 per nm², or 1/2 for each (1×1) cell of the unreconstructed face", "series": "The coverage changes, through 1, 2, 3, 4, 6 and 9 in the cell.", "method": "Plane-wave PAW DFT in our DFT code, with a smooth cutoff centred on 570 eV, a Γ-centred 2×2 mesh, a dipole correction, and Gaussian smearing of 0.02 eV, extrapolated to zero. Slabs and gases were relaxed in r²SCAN+rVV10. RPBE, rev-vdW-DF2 and HSE06 are single points on the r²SCAN+rVV10 structures and lattice, and of those only rev-vdW-DF2 has dispersion. The cell keeps the untreated lattice, so a modified layer can be strained. Energies have no zero-point, thermal or spin–orbit terms, and none is a barrier. Each slab's energy had a search for lower electronic states, spin-polarised ones included (a lighter one in HSE06). Each gas is the lowest of a few shapes, in each functional's own lowest spin, which needn't be the measured ground state.", "starting_surface": "Sn₄₈O₉₆, over 128.8 Å². The slab was cut from the bulk crystal, with 4 trilayers, of which the lowest 2 are held. Its back is bare and relaxed. Binding on this face changes with the number of layers. On the bare slab, split water is bound about 0.1 eV (6%) more weakly than with five or six.", "search": "Basin hopping with short anneals, on the learned potentials PET-MAD-XS and PET-MAD-S (1.6), which have no spin, tried 9,522 structures, with the added atoms on the surface, in its bonds and beneath it. The lowest structures at a lower coverage (repeated at other sites) and with other added elements were also tried here, first on a learned potential. The surface's own atoms could move, but none was added or lost beyond the exchange, which fixes only the net composition. A structure didn't count if a molecule had come off, if two like added atoms had bonded, if one lay among the held atoms, or if it stood over 6 Å above the starting top. DFT calculated 16 of them and relaxed 5, with PET-MAD-S choosing the optimiser's steps. The lowest in this cell needn't be the real surface's form, nor one that it can reach.", "known_errors": "This surface's values haven't been checked against measurements. On elemental metals, r²SCAN+rVV10 overbound 14 measured adatoms by a mean 12% of their bonds (0.41 eV), and RPBE erred by 5%. Against nine measured enthalpies of reactions among main-group gases, the bare electronic energies were off by a mean 2% (0.16 eV) in r²SCAN+rVV10, 8% in RPBE, 5% in rev-vdW-DF2 and 2% in HSE06. Against four of tungsten's fluorides, which also lack spin–orbit coupling, r²SCAN+rVV10 overbound by a mean 7% (0.9 eV). Removal energies haven't been checked against measurements, and aren't etch rates. They can jump by several eV between coverages, with how well the hole heals. Of about 1,600 whose remaining atoms another calculation also reached, a fifth were over 10% lower with the rest in its lowest known form. RPBE's removal energies can be far below the others'. In one test each on Si, TiN and HfO₂, relaxing the slabs in RPBE at its own volume raised them by 1, 5 and 19% (up to 0.65 eV), which closed under a fifth of that difference. A second search, twice as hard and from another seed, ended over 0.05 eV a cell above or below the first in 3 of 78 plain overlayers, and in 33 of 76 rebuilt layers. Those 33 differed by a median 3% of the mean reaction energy (0.04 eV), and four by over 10%. On the same structures and one k-point, VASP differed from our DFT code by a mean 0.7% in both 173 reaction energies (0.01 eV) and 100 removal energies (0.03 eV).", "lowest_structure_in_r²SCAN+rVV10": "The added atoms lie on the surface, and break none of its back bonds.", "reaction_energies_eV (negative is downhill)": [{"reaction": "O(surface) + 2 HBr(g) → 2 Br(surface) + H₂O(g)", "mean_from_the_starting_surface": {"r²SCAN+rVV10": -2.49, "RPBE": -1.41, "rev-vdW-DF2": -2.16, "HSE06": -2.11}, "methods_on_its_sign": "they agree", "mean_from_2_to_3_in_the_cell": {"r²SCAN+rVV10": -2.34, "RPBE": -1.13, "rev-vdW-DF2": -2.0, "HSE06": -1.92}}, {"reaction": "O(surface) + Br₂(g) → 2 Br(surface) + 1/2 O₂(g)", "mean_from_the_starting_surface": {"r²SCAN+rVV10": -1.05, "RPBE": 0.0, "rev-vdW-DF2": -0.62, "HSE06": -0.58}, "methods_on_its_sign": "too near zero to tell"}], "taking_off_an_atom": {"about": "The energy to take one atom of the surface into the gas, alone or with ligands from within 5 Å. PET-MAD-S ranked up to 12 unlike atoms that have enough within that reach, mostly with only their own and the nearest others, and DFT relaxed what the easiest of those left behind. That had no further search, so each value is an upper bound on its reaction's energy in this cell. A lone atom was taken from a modified site. Bonds and moves are net changes, since a like atom can drop into the hole. Only these products were tried.", "from_this_surface": [{"leaves_as": "SnBr₄(g)", "its_unpaired_electrons_in_r²SCAN+rVV10": 0, "energy_eV": {"r²SCAN+rVV10": 8.72, "RPBE": 3.94, "rev-vdW-DF2": 7.13, "HSE06": 6.79}, "methods_on_the_sign": "they agree", "bonds_cut": {"Sn–O": 5, "Sn–Br": 6}, "its_ligands": "It had 1 of its 4 ligands, and took 3 from other atoms.", "atoms_tried": 1, "largest_move_of_the_rest_Å": 1.05}]}, "the_modified_layer": {"about": "All in r²SCAN+rVV10, as means over each group. For the surface's own atoms, two numbers are the values before and after the modification. Bonds are judged by distance. A back bond joins two of the starting surface's atoms, other than H and terminal groups, and counts as broken once it's 25% longer or another atom has gone into it. ICOHP (more negative for a stronger covalent bond, and not a bond energy) and the bond order ICOBI come from our DFT code's own, still provisional projection, and compare only between bonds of the same elements. Bader's charges are left out where their basins are in doubt. Löwdin's depend on the projection, and show only trends.", "added_atoms": [{"atoms": "3 Br, bonded to 2 Sn", "height_over_those_Å": 2.03, "Bader_charge_e": -0.46, "Löwdin_charge_e": -0.09, "Br–Sn": {"length_Å": 2.631, "ICOHP_eV": -3.6, "ICOBI": 0.51}}, {"atoms": "3 Br, bonded to 1 Sn", "height_over_those_Å": 2.51, "Bader_charge_e": -0.52, "Löwdin_charge_e": -0.29, "Br–Sn": {"length_Å": 2.516, "ICOHP_eV": -5.04, "ICOBI": 0.76}}], "lowest_and_highest_added_atom_over_the_starting_top_Å": [0.74, 1.16], "mean_distance_to_the_nearest_like_added_atom_Å": {"Br": 3.68}, "the_surface's_atoms": [{"atoms": "9 Sn, bonded to 1 Br of the added atoms", "rise_Å": -0.02, "Bader_charge_e": [2.55, 2.48], "change_of_Löwdin_charge_e": -0.14, "back_bonds_an_atom": {"before": 5.7, "kept": 5.0, "lost_in_the_exchange": 0.7}, "kept_back_bonds": {"to": "O", "length_Å": [2.081, 2.067], "ICOHP_eV": [-4.54, -4.59], "ICOBI": [0.497, 0.49]}}], "broken_back_bonds_in_the_cell": 0}, "levels_eV": {"about": "The edges are the highest filled and lowest empty levels on the mesh, from the vacuum over the top face. The whole slab's are often states of its untreated back, so the upper half's take only levels with a third or more of their weight above about the starting slab's middle, and can jump by 1 eV or more as a level crosses that share. They are a thin slab's, which may be surface states, and aren't the bulk's ionisation energy or electron affinity.", "edges": {"r²SCAN+rVV10": {"before": {"whole_slab": [-7.85, -6.41], "upper_half": [-7.85, -6.41]}, "after": {"whole_slab": [-7.33, -6.41], "upper_half": [-7.33, -5.75]}}, "HSE06": {"before": {"whole_slab": [-8.66, -6.23], "upper_half": [-8.66, -6.23]}, "after": {"whole_slab": [-7.87, -6.19], "upper_half": [-7.87, -5.5]}}}, "rise_of_the_vacuum_level_over_the_held_atoms'_potential": {"r²SCAN+rVV10": 0.1, "RPBE": 0.15, "rev-vdW-DF2": 0.03, "HSE06": 0.06}}, "other_structures": {"others_that_r²SCAN+rVV10_relaxed_to_within_0.01_to_0.2_eV_a_cell": 1}, "structure": {"about": "Relaxed in r²SCAN+rVV10, in Cartesian Å, and without its 102 deepest atoms.", "cell": [[11.709, 0.0, 0.0], [4.018, 10.997, 0.0], [0.0, 0.0, 32.0]], "added": ["Br 7.07 1.06 16.04", "Br 5.84 8.39 16.04", "Br 12.31 4.72 16.04", "Br 2.69 1.73 15.62", "Br 13.18 9.06 15.62", "Br 7.94 5.39 15.62"], "others": ["O 4.03 10.98 14.81", "O 5.25 3.65 14.81", "O 10.49 7.32 14.81", "Sn 1.25 0.89 13.59", "Sn 6.49 4.55 13.59", "Sn 11.74 8.22 13.59", "Sn 3.98 2.79 13.59", "Sn 9.22 6.46 13.59", "Sn 14.46 10.12 13.59", "Sn 12.38 4.62 13.53", "Sn 5.91 8.28 13.53", "Sn 7.14 0.95 13.53", "O 11.80 2.61 13.51", "O 5.34 6.27 13.51", "O 10.58 9.94 13.51", "O 2.76 4.47 13.51", "O 9.22 0.81 13.51", "O 8.00 8.14 13.51", "O 10.30 4.69 13.41", "O 3.83 8.36 13.41", "O 5.05 1.03 13.41", "O 7.78 2.94 13.41", "O 13.02 6.60 13.41", "O 6.56 10.27 13.41", "Sn 8.57 10.07 13.27", "Sn 9.79 2.74 13.27", "Sn 3.32 6.40 13.27", "O 7.82 5.55 12.35", "O 13.07 9.22 12.35", "O 2.58 1.89 12.35", "O 11.70 0.01 12.19", "O 5.23 3.68 12.19", "O 10.47 7.34 12.19", "O 12.40 4.58 11.41", "O 5.94 8.25 11.41", "O 7.16 0.92 11.41", "O 9.80 2.72 11.30", "O 3.34 6.39 11.30", "O 8.58 10.05 11.30"]}, "run_times": ["r²SCAN+rVV10 relaxation of the starting surface in our DFT code, with other functionals' single points (144 atoms): 1,096 s on 16 vCPUs (AMD EPYC).", "r²SCAN+rVV10 relaxations of a gas in our DFT code, with other functionals' single points, 5 runs (2 to 5 atoms): 137 to 800 s each on 8 vCPUs (AMD EPYC).", "relaxations with the treatment undone, on the learned potential PET-MAD-S (1.6): 201 s on 16 vCPUs (AMD EPYC).", "HSE06 single points in our DFT code, from r²SCAN+rVV10's states (144 atoms): 2,772 s on 32 vCPUs (AMD EPYC 9755).", "basin hopping on the learned potentials PET-MAD-XS and PET-MAD-S (1.6), 2 runs (147 atoms): 3,400 to 4,455 s each on 16 vCPUs (AMD EPYC).", "r²SCAN+rVV10 relaxations of a coverage's candidates in our DFT code, with other functionals' single points (147 atoms): 5,534 s on 16 vCPUs (Intel Xeon).", "relaxations with a learned potential, and not DFT, 3 runs (147 atoms): 1 s each on one shared H100.", "r²SCAN+rVV10 relaxations of the surfaces that products leave behind, in our DFT code, with other functionals' single points (142 atoms): 1,017 s on 16 vCPUs (AMD EPYC).", "HSE06 single points in our DFT code, from r²SCAN+rVV10's states (147 atoms): 88 s on one H100."]}